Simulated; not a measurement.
{"formula": "NH4LiPO3F", "space_group": "P2_1/c", "property": "band gap under pressure", "method": {"name": "r²SCAN+rVV10, from cells of slightly less and more volume with the shape and atoms relaxed, at 0 K", "program": "dft", "known_error": "In our tests of r²SCAN on nine mostly stiff crystals without moments, the gap's dE/d ln V was on average 1.0 eV from the measured one and its dE/dP 7 meV per GPa, though a soft crystal's error per GPa can be many times that."}, "notes": ["Its molecules, chains or layers are only weakly bound to one another, so the modulus, and any slope per GPa, is rough.", "The remaining notes are on the crystal's structure and ground state.", "The gap in r²SCAN+rVV10 is typically 20 to 30% too narrow, by our tests."], "values": {"gap_slope_with_pressure_meV_per_GPa": 129, "gap_slope_with_log_volume_eV": -5.9, "least_direct_gap_slope_with_log_volume_eV": -5.9, "hydrostatic_bulk_modulus_GPa": 45.7}, "structure": {"cell": {"a": 5.47, "b": 4.935, "c": 14.084, "beta": 91.36}, "sites": [["Li", "4e", 0.1835, 0.0601, 0.2459], ["P", "4e", 0.297, 0.5653, 0.1429], ["O", "4e", 0.1269, 0.0714, 0.7106], ["O", "4e", 0.2409, 0.6365, 0.6257], ["O", "4e", 0.4335, 0.012, 0.3397], ["N", "4e", 0.24, 0.5439, 0.4225], ["H", "4e", 0.0602, -0.0053, 0.9029], ["H", "4e", 0.2548, -0.0601, 0.9955], ["H", "4e", 0.3025, 0.7209, 0.3912], ["H", "4e", 0.3407, 0.1172, 0.8991], ["F", "4e", 0.2396, 0.0733, 0.5424]], "relaxed_in": "r²SCAN+rVV10", "starting_structure": "a measured one from the Crystallography Open Database"}, "ground_state": {"method": "r²SCAN+rVV10", "program": "dft", "energy_above_hull_meV_per_atom": 0, "band_gap_eV": 6.11, "magnetic_order": "none"}, "notes_on_the_results": {"notes": ["With 2% less and more volume (steps of 0.02 in ln V), and the shape and atoms relaxed, the pressure changes by +0.96 and −0.87 GPa, which is a bulk modulus of 45.7 GPa. Each 1% of volume changes a by 0.16%, b by 0.36% and c by 0.47%, and the angles too.", "The r²SCAN+rVV10 gap changes by +118 meV when squeezed and by −118 meV when stretched, so dE/d ln V is −5.90 eV and dE/dP is 129.0 meV per GPa.", "The gap stays direct, so the least direct gap has nearly the same slope."]}, "run_times": {"this_property": ["r²SCAN+rVV10 relaxation in a fixed cell, 9 runs (44 atoms, 100 k-points): from 16 s (1 step) to 29 s (6 steps) on 16 vCPUs (AMD EPYC), summing to 3.6 min.", "r²SCAN+rVV10 single point with band energies, 3 runs (44 atoms, 32 k-points): from 12 s (bands at 48 k-points) to 16 s (bands at 39 k-points) on 16 vCPUs (AMD EPYC), summing to 43 s.", "Together these used 70 vCPU-minutes."]}}